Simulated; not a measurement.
{"formula": "Yb", "space_group": "Fm-3m", "property": "relaxed structure and ground state", "method": {"name": "OFR2", "program": "VASP 6.6.1", "in_general": "The crystal is relaxed with density functional theory in VASP, a plane-wave PAW code, using OFR2, a meta-GGA functional that takes the density's Laplacian in place of the orbitals' kinetic energy, with spin. DFT starts from a learned potential's guess (PET-MAD or PET-OMat) where that lies near the starting structure, and from the starting structure too where the guess goes far. A few collinear magnetic orders are tried wherever a moment survives, and the relaxation keeps the starting symmetry unless such an order lowers it. All this is at 0 K, for perfectly ordered crystals, without zero-point energy, spin–orbit coupling, a Hubbard U or long-range dispersion forces. VASP gives the energies, forces and stresses, and our own optimiser moves the atoms and the cell, with the stress corrected for the finite cutoff. In our tests 14 of 17 magnets with up to four atoms gave a result, for 4 to 38 core-hours each, and most larger ones hadn't after three hours on 16 CPUs. Its stress missed its energy's slope by enough to move the volumes of elemental H, Mn and Fe by 4 to 5%, and its forces on Zr were noisy by up to 0.08 eV/Å. Two elements that it doesn't take here converged in it to energies that seem too low by over 0.1 eV per atom, and a compound could do the same."}, "values": {"volume_Å3_per_atom": 33.25, "density_g_per_cm3": 8.64, "formation_energy_eV_per_atom": 0.0, "band_gap_eV": 0.0, "magnetic_order": "none"}, "structure": {"cell": {"a": 5.104}, "sites": [["Yb", "4a", 0, 0, 0]], "relaxed_in": "OFR2", "starting_structure": "a measured one from the Crystallography Open Database", "before_relaxation": {"space_group": "Fm-3m", "cell": {"a": 5.486}, "sites": [["Yb", "4a", 0, 0, 0]]}}, "measured": ["Measured at an unlisted temperature: a = 5.486 Å (Spedding et al., Acta Crystallographica, 1956; COD 9010997). The relaxed volume is 19.5% smaller."], "notes_on_the_results": {"notes": ["Relaxed Yb: space group Fm-3m, 1 atom in the primitive cell, 33.25 Å³ per atom, 8.64 g/cm³", "Neighbours: Yb has 12 Yb at 3.61 Å [cuboctahedron].", "Formation energy: 0.000 eV per atom, from fcc Yb (space group Fm-3m).", "Yb's 4f electrons are in the valence. Functionals often place such levels poorly, and we haven't tested OFR2 on them.", "Magnetism: no moments. No lower state came from starting with parallel spins.", "Band gap (OFR2): none, or under 0.05 eV, as the valence and conduction bands touch or nearly do. They are at most 0.04 eV apart, and the search goes no further. The density of states at the Fermi level, averaged over about 0.1 eV, is 0.81 per eV per atom."]}, "run_times": {"this_calculation": ["VASP, OFR2 single point, 4 runs (1 atom): from 55 s (11×11×11 k-mesh, light settings) to 16 min (11×11×11 k-mesh, spin-polarised, light settings) on 4 vCPUs (AMD EPYC), summing to 30 min.", "The learned potential PET-OMat, finite-difference Hessian to precondition DFT's relaxation, 3 runs (1 atom): 5 to 11 s each on 4 vCPUs (AMD EPYC), summing to 27 s.", "VASP, OFR2 relaxation, 3 runs (1 atom): from 3.7 min (11×11×11 k-mesh, 3 steps) to 8.2 min (6×6×6 k-mesh, 6 steps) on 4 vCPUs (AMD EPYC), summing to 16 min.", "VASP, OFR2 single point with band energies (1 atom, 11×11×11 k-mesh, bands at 134 k-points): 96 s on 4 vCPUs (AMD EPYC).", "Together these used 3.2 vCPU-hours."]}}